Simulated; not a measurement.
{"material": "amorphous SiO₂/largely crystalline HfO₂ with an oxide layer of 50% Ac and 50% Hg", "family": "dipole layers between amorphous silica and largely crystalline hafnia", "design": {"dopant": "Hg", "codopant": "Ac", "share": 50}, "added_cations_1e14_per_cm2": {"Ac": 3.63, "Hg": 3.63}, "method": "Learned potentials made this structure. NEP89 quenched the two films, and PET-MAD relaxed them, and then, with every mass set to 25 u, melted the middle of the stack at 5000 K, held it at 3200 K for 4.5 ps, cooled it to 1400 K in 9 ps and then to 100 K, and relaxed it. r²SCAN at 500 eV (PAW, Γ point, dipole correction) then relaxed it for up to 12 steps, towards 0.12 eV/Å. Atoms tagged 0 stayed where the potentials put them, and those tagged 2 moved as one body. The undoped stacks' and crystalline oxides' values were calculated beforehand in the DFT code, with the same PAW files. A threshold shift is the vacuum step of a blank, which is the same stack with a layer of HfO₂, less this stack's.", "check_against_measurements": "This method missed its check: for six elements, differences between mean shifts were 0.32 V off, where 0.25 was allowed and predicting no change gives 0.44. That supports a large change's direction, and not its size. The other quantities are unchecked. No measured shift was compared for Ac. No measured shift was compared for Hg.", "limits": "There is no silicon channel, gate metal or fixed charge, and the layer was put at the interface by hand. The potentials have no explicit long-range electrostatics. PET-MAD's energies favour large dipoles more than r²SCAN's do, so it probably exaggerates differences between layers. The slab's free faces can set its gap. The melt's height is fixed by an assumed volume for each oxide, which the added thickness mostly repeats.", "note": "This is one small glass. Its step scatters from glass to glass by 0.6 to 1.2 V, depending on the layer, so only the mean of many is a prediction. A state's shares are as the DFT code divides it among the atoms, and another division would give other shares.", "zero_of_the_shifts": "The blank only adds HfO₂ to HfO₂, which should shift nothing, yet its vacuum step lies 0.26 ± 0.05 V from that of the stack with no layer, for an unknown cause. So the zero of these shifts is unsure by about that much, and those from the blank were mostly more negative than the measured ones.", "r2SCAN": {"vacuum_step_hafnia_less_silica_eV": 0.224, "slab_gap_eV": 2.472, "highest_filled_state_shares": {"O": 0.95, "Si": 0.0, "Hf": 0.04, "Hg": 0.01, "Ac": 0.0}, "lowest_empty_state_shares": {"O": 0.54, "Si": 0.05, "Hf": 0.01, "Hg": 0.38, "Ac": 0.02}, "threshold_shift_V": -1.768, "largest_force_left_eV_per_angstrom": 0.102, "dopants": {"Ac": {"effective_coordination_number": 5.22, "oxygen_bond_angstrom": 2.498, "share_of_its_oxygens_on_Si": 0.47, "share_of_its_oxygens_on_Hf": 0.68}, "Hg": {"effective_coordination_number": 3.04, "oxygen_bond_angstrom": 2.14, "share_of_its_oxygens_on_Si": 0.46, "share_of_its_oxygens_on_Hf": 0.54}}, "Si_O_Si_bridges": 38, "oxygens_on_one_Si": 20, "O_O_bonds": 0}, "structure_from_the_learned_potentials": {"cell_angstrom": [10.5, 10.5, 30.0], "elements": "O Si Si Si O O O Si O O O O O O O Si O O Si Si O O Si O O Si O O Si O Si O Si O Si O O O Si O O O O O Si Si O O O Si O O O O Si O O Si O O O O O Si O Si O Si Si Si O O O O O Hf O Hf O O Hf Hf Hf Hf Hf O O O Hf O O O O Hf O Hf O O O O O O O O O O O O O Hf O Hf Hf O Hf Hf O O O O Hf Hf O O O Hf O O Hf O Hf Hf Hf O O O Hf O O O O Hf O O O Hg Hg O Ac O Ac O Hg O O Ac O O O Hg Ac O", "tags": "111010100110101011000100100011101000011111101111011010101000010100111010111121111111212121222221221212221222122122211111211122211122221122122121111111111111111111", "positions_angstrom": [[9.691, 6.599, 13.783], [7.195, 8.218, 10.576], [3.978, 4.144, 17.274], [6.634, 8.382, 7.726], [4.637, 6.294, 14.633], [3.826, 2.789, 9.041], [4.664, 0.362, 13.571], [9.465, 2.589, 8.493], [0.504, 2.255, 8.03], [0.145, 4.52, 14.988], [2.277, 4.074, 10.812], [0.215, 10.23, 7.987], [0.817, 8.714, 10.628], [9.564, 5.928, 6.306], [3.94, 2.12, 11.636], [0.152, 10.073, 6.352], [10.226, 3.894, 11.77], [7.624, 4.418, 11.368], [8.408, 1.641, 6.057], [4.251, 2.934, 7.501], [5.741, 6.997, 7.728], [2.652, 10.261, 11.967], [5.97, 5.375, 7.648], [7.142, 5.053, 6.585], [6.428, 6.754, 10.821], [5.689, 0.572, 6.319], [8.088, 7.968, 7.182], [10.138, 7.206, 8.617], [8.784, 3.232, 11.439], [1.544, 6.896, 14.963], [6.353, 5.124, 10.637], [8.391, 1.663, 7.692], [3.733, 3.352, 10.572], [6.766, 9.087, 9.168], [2.854, 0.858, 6.364], [1.548, 0.157, 5.692], [4.211, 0.313, 5.649], [1.11, 0.816, 10.219], [10.313, 7.508, 10.168], [9.896, 2.649, 16.463], [4.895, 4.448, 11.087], [2.397, 1.167, 17.363], [1.55, 5.278, 12.984], [4.683, 4.481, 7.202], [0.604, 5.861, 14.234], [1.146, 10.141, 11.356], [8.803, 7.876, 10.672], [9.044, 2.425, 10.048], [3.076, 2.492, 6.439], [0.459, 8.806, 17.409], [0.486, 6.158, 10.762], [6.43, 4.784, 9.084], [6.821, 9.102, 11.867], [9.149, 4.119, 8.097], [10.099, 4.261, 16.524], [2.651, 0.53, 7.975], [3.436, 3.318, 18.609], [9.586, 7.378, 7.083], [9.504, 0.503, 5.658], [8.792, 3.213, 5.658], [6.974, 1.133, 5.468], [2.499, 1.824, 13.767], [6.045, 9.573, 6.813], [3.4, 0.989, 12.73], [5.433, 1.809, 7.355], [8.686, 4.574, 6.603], [8.352, 2.18, 12.585], [4.662, 9.811, 14.865], [1.009, 4.835, 11.518], [1.196, 0.878, 8.608], [0.099, 9.34, 15.946], [10.424, 8.464, 6.186], [4.422, 2.836, 16.369], [4.755, 7.832, 17.312], [5.092, 7.959, 20.681], [6.448, 3.687, 20.351], [10.162, 1.25, 22.717], [6.426, 9.073, 16.961], [9.687, 5.499, 19.563], [7.041, 5.371, 19.296], [1.611, 1.193, 19.333], [1.168, 6.335, 19.018], [10.15, 9.151, 20.387], [4.58, 1.317, 17.975], [6.662, 5.029, 24.105], [3.179, 6.012, 19.072], [4.913, 8.981, 24.47], [6.924, 7.855, 18.754], [4.913, 7.613, 22.999], [3.585, 0.574, 19.53], [3.157, 3.778, 22.519], [6.661, 6.497, 22.711], [10.165, 3.778, 22.522], [10.161, 5.027, 24.108], [3.16, 1.249, 22.714], [5.21, 6.504, 19.058], [4.909, 3.732, 24.47], [1.414, 8.978, 24.471], [4.804, 2.678, 20.946], [10.161, 6.497, 22.715], [6.124, 10.279, 18.668], [1.414, 3.731, 24.482], [1.411, 0.92, 24.532], [8.411, 0.924, 24.531], [5.224, 5.123, 17.534], [8.408, 6.176, 24.529], [6.669, 3.776, 22.522], [4.913, 0.922, 24.524], [7.747, 7.532, 16.495], [4.912, 2.363, 22.998], [6.669, 9.026, 22.516], [10.294, 3.785, 20.434], [1.411, 7.612, 22.997], [1.41, 6.174, 24.529], [8.412, 7.614, 22.997], [3.323, 7.163, 15.942], [3.001, 4.988, 16.275], [1.074, 10.47, 20.778], [10.479, 2.418, 19.006], [1.184, 7.734, 20.608], [10.162, 10.274, 24.102], [8.388, 6.384, 18.253], [1.419, 5.052, 20.582], [6.201, 2.502, 18.663], [3.163, 6.498, 22.715], [6.664, 10.278, 24.101], [10.164, 9.027, 22.515], [8.362, 2.924, 20.737], [3.254, 4.183, 20.484], [8.446, 7.91, 20.889], [1.411, 2.365, 23.006], [8.414, 2.367, 23.004], [3.161, 10.274, 24.101], [8.417, 3.732, 24.481], [4.883, 0.095, 16.311], [9.983, 7.816, 18.371], [3.16, 5.027, 24.106], [6.665, 1.249, 22.711], [7.612, 0.36, 16.272], [4.913, 6.174, 24.532], [8.415, 8.981, 24.472], [6.868, 9.112, 20.362], [3.161, 9.026, 22.514], [1.636, 2.619, 20.861], [0.312, 10.126, 18.403], [7.599, 0.396, 12.168], [3.138, 9.046, 20.213], [8.628, 5.0, 16.725], [1.011, 1.078, 15.584], [5.97, 8.847, 14.892], [3.969, 4.037, 14.205], [3.284, 8.99, 14.968], [10.18, 8.574, 13.515], [1.826, 7.911, 17.543], [8.485, 10.351, 20.136], [7.067, 6.234, 14.713], [0.101, 10.364, 12.599], [6.367, 3.858, 14.448], [4.997, 5.18, 20.636], [6.991, 2.087, 15.279], [8.369, 1.444, 18.337], [0.62, 4.995, 17.531]]}, "structure_after_r2SCAN": {"cell_angstrom": [10.5, 10.5, 30.0], "elements": "O Si Si Si O O O Si O O O O O O O Si O O Si Si O O Si O O Si O O Si O Si O Si O Si O O O Si O O O O O Si Si O O O Si O O O O Si O O Si O O O O O Si O Si O Si Si Si O O O O O Hf O Hf O O Hf Hf Hf Hf Hf O O O Hf O O O O Hf O Hf O O O O O O O O O O O O O Hf O Hf Hf O Hf Hf O O O O Hf Hf O O O Hf O O Hf O Hf Hf Hf O O O Hf O O O O Hf O O O Hg Hg O Ac O Ac O Hg O O Ac O O O Hg Ac O", "tags": "111010100110101011000100100011101000011111101111011010101000010100111010111121111111212121222221221212221222122122211111211122211122221122122121111111111111111111", "positions_angstrom": [[9.688, 6.744, 13.613], [7.198, 8.235, 10.584], [3.878, 4.518, 17.155], [6.634, 8.382, 7.726], [4.584, 6.608, 14.538], [3.826, 2.789, 9.041], [4.581, 0.624, 13.523], [9.465, 2.589, 8.493], [0.504, 2.255, 8.03], [0.162, 4.739, 14.981], [2.272, 4.168, 10.756], [0.215, 10.23, 7.987], [0.798, 8.768, 10.623], [9.564, 5.928, 6.306], [3.894, 2.188, 11.564], [0.152, 10.073, 6.352], [10.247, 3.92, 11.763], [7.644, 4.412, 11.313], [8.408, 1.641, 6.057], [4.251, 2.934, 7.501], [5.741, 6.997, 7.728], [2.538, 10.383, 12.022], [5.97, 5.375, 7.648], [7.142, 5.053, 6.585], [6.438, 6.764, 10.813], [5.689, 0.572, 6.319], [8.088, 7.968, 7.182], [10.138, 7.206, 8.617], [8.808, 3.249, 11.437], [1.466, 7.182, 14.831], [6.368, 5.138, 10.636], [8.391, 1.663, 7.692], [3.711, 3.421, 10.544], [6.766, 9.087, 9.168], [2.854, 0.858, 6.364], [1.548, 0.157, 5.692], [4.211, 0.313, 5.649], [1.083, 0.854, 10.198], [10.308, 7.553, 10.176], [9.608, 3.116, 16.479], [4.887, 4.505, 11.06], [2.276, 1.638, 17.242], [1.556, 5.378, 12.955], [4.683, 4.481, 7.202], [0.576, 6.05, 14.14], [1.05, 10.209, 11.376], [8.792, 7.908, 10.638], [9.059, 2.429, 10.046], [3.076, 2.492, 6.439], [0.402, 9.264, 17.344], [0.472, 6.193, 10.732], [6.43, 4.784, 9.084], [6.832, 9.112, 11.877], [9.149, 4.119, 8.097], [9.978, 4.698, 16.492], [2.651, 0.53, 7.975], [3.319, 3.748, 18.505], [9.586, 7.378, 7.083], [9.504, 0.503, 5.658], [8.792, 3.213, 5.658], [6.974, 1.133, 5.468], [2.398, 2.099, 13.662], [6.045, 9.573, 6.813], [3.282, 1.163, 12.703], [5.433, 1.809, 7.355], [8.686, 4.574, 6.603], [8.373, 2.216, 12.596], [4.57, 10.1, 14.819], [1.007, 4.895, 11.506], [1.196, 0.878, 8.608], [0.024, 9.807, 15.877], [10.424, 8.464, 6.186], [4.404, 3.217, 16.29], [4.676, 8.245, 17.201], [4.978, 8.423, 20.574], [6.329, 4.166, 20.246], [10.053, 1.737, 22.609], [6.37, 9.514, 16.875], [9.574, 5.972, 19.468], [6.916, 5.817, 19.126], [1.508, 1.68, 19.216], [1.065, 6.802, 18.937], [10.054, 9.638, 20.297], [4.486, 1.717, 17.875], [6.553, 5.516, 23.998], [3.066, 6.468, 18.955], [4.804, 9.468, 24.362], [6.816, 8.319, 18.66], [4.805, 8.1, 22.892], [3.475, 1.034, 19.446], [3.049, 4.265, 22.412], [6.553, 6.984, 22.603], [10.056, 4.265, 22.415], [10.053, 5.514, 24.0], [3.051, 1.736, 22.606], [5.098, 6.96, 18.936], [4.8, 4.219, 24.362], [1.306, 9.464, 24.364], [4.694, 3.153, 20.845], [10.052, 6.984, 22.607], [6.024, 10.735, 18.578], [1.305, 4.218, 24.374], [1.302, 1.407, 24.424], [8.303, 1.411, 24.423], [5.051, 5.588, 17.397], [8.299, 6.662, 24.421], [6.56, 4.263, 22.414], [4.804, 1.409, 24.416], [7.742, 8.037, 16.427], [4.804, 2.85, 22.891], [6.56, 9.513, 22.409], [10.19, 4.261, 20.332], [1.302, 8.099, 22.889], [1.302, 6.661, 24.422], [8.304, 8.101, 22.89], [3.309, 7.429, 15.86], [2.884, 5.275, 16.104], [0.955, 10.971, 20.677], [10.373, 2.884, 18.922], [1.102, 8.224, 20.519], [10.053, 10.761, 23.995], [8.293, 6.884, 18.172], [1.311, 5.531, 20.493], [6.061, 2.965, 18.584], [3.055, 6.985, 22.607], [6.555, 10.765, 23.994], [10.055, 9.514, 22.408], [8.25, 3.416, 20.62], [3.14, 4.644, 20.377], [8.338, 8.36, 20.776], [1.302, 2.852, 22.898], [8.305, 2.854, 22.896], [3.052, 10.761, 23.994], [8.308, 4.219, 24.373], [4.761, 0.438, 16.23], [9.906, 8.298, 18.295], [3.052, 5.514, 23.998], [6.557, 1.736, 22.604], [7.517, 0.766, 16.18], [4.805, 6.661, 24.424], [8.306, 9.468, 24.365], [6.763, 9.567, 20.274], [3.052, 9.513, 22.407], [1.541, 3.102, 20.756], [0.235, 10.599, 18.294], [7.649, 0.397, 12.21], [3.027, 9.52, 20.107], [8.581, 5.563, 16.588], [0.805, 1.648, 15.483], [5.917, 9.196, 14.828], [4.014, 4.303, 14.078], [3.22, 9.236, 14.881], [10.375, 8.806, 13.9], [1.736, 8.337, 17.434], [8.379, 10.807, 20.088], [7.064, 6.678, 14.623], [-0.06, 10.477, 12.51], [6.426, 4.244, 14.302], [4.883, 5.646, 20.516], [6.992, 2.489, 15.168], [8.231, 1.903, 18.305], [0.531, 5.411, 17.482]]}, "run_times": ["melt and quench of 2 cells with the learned potential PET-MAD, 64 runs (162 atoms): 2,187 to 12,971 s each on 4 vCPUs (AMD EPYC, Intel Xeon).", "r²SCAN relaxation, 117 runs (162 atoms): 395 to 4,771 s each on 16 vCPUs (AMD EPYC, Intel Xeon).", "HSE06 single point (162 atoms): 1,364 s on 16 vCPUs (AMD EPYC)."]}